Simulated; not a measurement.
{"material": "Si₀.₄₆₈₇₅Ge₀.₅₃₁₂₅/Si on Si(001)", "family": "junctions of silicon, germanium and tin", "design": {"substrate": "Si", "face": "001", "first": "Si0.46875Ge0.53125", "second": "Si"}, "junction": "Si₀.₄₆₈₇₅Ge₀.₅₃₁₂₅/Si on Si(001)", "substrate": "Si", "face": "001", "method": "VASP. Each layer is strained to the substrate's lattice and relaxed in r²SCAN+rVV10. Its band edges are HSE06's, plus the shift that spin–orbit coupling gives the valence edge in r²SCAN. A superlattice of the two, relaxed in r²SCAN, lines them up. An alloy's conduction edge is the centre of its lowest unfolded valley. Its valence edge comes from the centre of its cell's three top levels, split again by the standard three-band formula, with its parents' calculated splitting under this strain and the cell's own strength of spin–orbit coupling.", "check_against_measurements": {"summary": "Against 19 measured junctions on (001), the barrier for holes missed by 0.10 eV on average, which passed narrowly. Most were measured by only one laboratory each, 17 have pure silicon as one side, and only three differ in tin, by up to 10%. The four barriers for electrons all join silicon to alloys with at most 35% germanium, so those in germanium-rich or tin alloys are unchecked, as are junctions of germanium with its tin alloys, the (110) face and the gaps.", "properties": {"barrier for holes": {"bar": "met", "least_change_taken_as_resolved": "0.2 eV"}, "barrier for electrons": {"bar": "missed, with only four measured junctions against the six needed, though those were 0.05 eV off on average", "least_change_taken_as_resolved": "0.2 eV"}}}, "limits": "The atoms are at rest and the interfaces abrupt. Each layer is taken as coherent and uniform, whether or not it could be grown so. This method's gaps are mostly too small, by up to about 0.3 eV in cubic III–V compounds, 0.5 in cubic II–VI ones and 0.9 in ZnO, so it can close a narrow gap that is really open. Against the centre of the top levels in cells of 256 atoms, in r²SCAN without spin–orbit coupling, an alloy's valence edge was mostly within 0.04 eV, but up to 0.12 too low in alloys of very unlike anions, whose highest, partly localised level lay up to 0.18 above it. The small cell also mixes the valleys, so the conduction edge can lie 0.3 eV above the cell's lowest level, and is then uncertain by about 0.1.", "definition": "A barrier is the step in energy that a carrier meets in passing from the first layer into the second, as the mean of the superlattice's two interfaces. For electrons it is the second layer's conduction edge less the first's, and for holes the first layer's valence edge less the second's.", "barriers_eV": {"HSE06": {"electrons": -0.186, "holes": 0.504}, "HSE06 with spin–orbit coupling": {"electrons": -0.186, "holes": 0.55}}, "alignment_as_calculated": "of type II, with electrons in the second layer and holes in the first, whose edges lie 0.57 eV apart, though its smaller barrier is near enough to zero for the method's error to change the type", "first_layer": {"material": "Si0.46875Ge0.53125", "cell": "one special quasirandom structure of 32 atoms", "unstrained_a_by_Vegards_law_A": 5.548, "mean_strain_in_plane_percent": -2.09, "strain_along_growth_axis_percent": 1.32, "mean_tensile_stress_in_plane_GPa": -3.4, "mean_bond_lengths_A": {"Ge–Ge": 2.419, "Si–Ge": 2.376, "Si–Si": 2.34}, "band_gap_eV": {"HSE06": 0.82, "HSE06 with spin–orbit coupling": 0.758}, "HSE06_valleys_above_conduction_edge_eV": {"Δ": [0.0, 0.0, 0.29], "X": [0.14, 0.14, 0.39], "L": [0.57, 0.58, 0.58, 0.6], "Γ": [1.77]}, "splitting_of_top_two_valence_bands_from_its_parents_under_this_strain_eV": 0.096, "small_cells_own_highest_level_above_the_valence_edge_eV": 0.003, "structure_before_relaxing": {"cell_A": [[7.682, 0.0, 0.0], [0.0, 7.682, 0.0], [0.0, 0.0, 11.319]], "symbols": ["Ge", "Ge", "Ge", "Ge", "Si", "Si", "Si", "Ge", "Ge", "Si", "Ge", "Ge", "Si", "Ge", "Ge", "Ge", "Ge", "Si", "Si", "Si", "Si", "Ge", "Si", "Si", "Ge", "Ge", "Ge", "Si", "Si", "Si", "Ge", "Si"], "positions_A": [[0.0, 0.0, 0.707], [1.92, 0.0, 2.122], [1.92, 1.92, 3.537], [0.0, 1.92, 4.952], [0.0, 0.0, 6.367], [1.92, 0.0, 7.782], [1.92, 1.92, 9.196], [0.0, 1.92, 10.611], [0.0, 3.841, 0.707], [1.92, 3.841, 2.122], [1.92, 5.762, 3.537], [0.0, 5.762, 4.952], [0.0, 3.841, 6.367], [1.92, 3.841, 7.782], [1.92, 5.762, 9.196], [0.0, 5.762, 10.611], [3.841, 0.0, 0.707], [5.762, 0.0, 2.122], [5.762, 1.92, 3.537], [3.841, 1.92, 4.952], [3.841, 0.0, 6.367], [5.762, 0.0, 7.782], [5.762, 1.92, 9.196], [3.841, 1.92, 10.611], [3.841, 3.841, 0.707], [5.762, 3.841, 2.122], [5.762, 5.762, 3.537], [3.841, 5.762, 4.952], [3.841, 3.841, 6.367], [5.762, 3.841, 7.782], [5.762, 5.762, 9.196], [3.841, 5.762, 10.611]]}, "structure_after_relaxing": {"cell_A": [[7.682, 0.0, 0.0], [0.0, 7.682, 0.0], [0.0, 0.0, 11.242]], "symbols": ["Ge", "Ge", "Ge", "Ge", "Si", "Si", "Si", "Ge", "Ge", "Si", "Ge", "Ge", "Si", "Ge", "Ge", "Ge", "Ge", "Si", "Si", "Si", "Si", "Ge", "Si", "Si", "Ge", "Ge", "Ge", "Si", "Si", "Si", "Ge", "Si"], "positions_A": [[-0.036, 0.014, 0.726], [1.936, 0.003, 2.112], [1.951, 1.95, 3.534], [-0.027, 1.919, 4.937], [0.025, 0.012, 6.356], [1.937, 0.03, 7.703], [1.95, 1.893, 9.112], [-0.0, 1.921, 10.484], [0.026, 3.828, 0.727], [1.938, 3.836, 2.113], [1.951, 5.73, 3.536], [0.0, 5.761, 4.974], [-0.031, 3.828, 6.355], [1.935, 3.811, 7.702], [1.951, 5.792, 9.112], [-0.004, 5.762, 10.536], [3.876, 0.012, 0.667], [5.743, 0.03, 2.135], [5.731, 1.892, 3.535], [3.865, 1.919, 4.938], [3.818, 0.01, 6.303], [5.748, 0.026, 7.708], [5.732, 1.948, 9.112], [3.841, 1.921, 10.487], [3.815, 3.83, 0.667], [5.744, 3.812, 2.135], [5.732, 5.793, 3.536], [3.842, 5.761, 4.97], [3.872, 3.83, 6.303], [5.746, 3.815, 7.708], [5.731, 5.731, 9.112], [3.845, 5.762, 10.534]]}}, "second_layer": {"material": "Si", "cell": "four atoms", "unstrained_a_by_Vegards_law_A": 5.432, "mean_strain_in_plane_percent": 0.0, "strain_along_growth_axis_percent": 0.0, "mean_tensile_stress_in_plane_GPa": 0.0, "mean_bond_lengths_A": {"Si–Si": 2.352}, "band_gap_eV": {"HSE06": 1.138, "HSE06 with spin–orbit coupling": 1.123}, "HSE06_valleys_above_conduction_edge_eV": {"Δ": [-0.0, -0.0, 0.0], "X": [0.15, 0.15, 0.15], "L": [1.1, 1.1, 1.1, 1.1], "Γ": [2.18]}, "r2SCAN_splitting_of_top_two_valence_bands_eV": 0.0, "structure_before_relaxing": {"cell_A": [[3.841, 0.0, 0.0], [0.0, 3.841, 0.0], [0.0, 0.0, 5.432]], "symbols": ["Si", "Si", "Si", "Si"], "positions_A": [[0.0, 0.0, 0.679], [1.92, 0.0, 2.037], [1.92, 1.92, 3.395], [0.0, 1.92, 4.753]]}, "structure_after_relaxing": {"cell_A": [[3.841, 0.0, 0.0], [0.0, 3.841, 0.0], [0.0, 0.0, 5.432]], "symbols": ["Si", "Si", "Si", "Si"], "positions_A": [[0.0, 0.0, 0.679], [1.92, 0.0, 2.037], [1.92, 1.92, 3.395], [0.0, 1.92, 4.753]]}}, "superlattice_before_relaxing": {"cell_A": [[7.682, 0.0, 0.0], [0.0, 7.682, 0.0], [0.0, 0.0, 33.159]], "symbols": ["Ge", "Ge", "Ge", "Ge", "Si", "Si", "Si", "Ge", "Ge", "Si", "Ge", "Ge", "Si", "Ge", "Ge", "Ge", "Ge", "Si", "Si", "Si", "Si", "Ge", "Si", "Si", "Ge", "Ge", "Ge", "Si", "Si", "Si", "Ge", "Si", "Ge", "Ge", "Ge", "Ge", "Ge", "Si", "Ge", "Ge", "Ge", "Si", "Si", "Si", "Ge", "Ge", "Ge", "Si", "Si", "Si", "Si", "Si", "Si", "Si", "Si", "Si", "Si", "Si", "Si", "Si", "Si", "Si", "Si", "Si", "Si", "Si", "Si", "Si", "Si", "Si", "Si", "Si", "Si", "Si", "Si", "Si", "Si", "Si", "Si", "Si", "Si", "Si", "Si", "Si", "Si", "Si", "Si", "Si", "Si", "Si", "Si", "Si", "Si", "Si", "Si", "Si"], "positions_A": [[7.646, 0.014, 0.726], [1.936, 0.003, 2.112], [1.951, 1.95, 3.534], [7.655, 1.919, 4.937], [0.025, 0.012, 6.356], [1.937, 0.03, 7.703], [1.95, 1.893, 9.112], [7.682, 1.921, 10.484], [0.026, 3.828, 0.727], [1.938, 3.836, 2.113], [1.951, 5.73, 3.536], [0.0, 5.761, 4.974], [7.651, 3.828, 6.355], [1.935, 3.811, 7.702], [1.951, 5.792, 9.112], [7.678, 5.762, 10.536], [3.876, 0.012, 0.667], [5.743, 0.03, 2.135], [5.731, 1.892, 3.535], [3.865, 1.919, 4.938], [3.818, 0.01, 6.303], [5.748, 0.026, 7.708], [5.732, 1.948, 9.112], [3.841, 1.921, 10.487], [3.815, 3.83, 0.667], [5.744, 3.812, 2.135], [5.732, 5.793, 3.536], [3.842, 5.761, 4.97], [3.872, 3.83, 6.303], [5.746, 3.815, 7.708], [5.731, 5.731, 9.112], [3.845, 5.762, 10.534], [7.646, 0.014, 11.968], [1.936, 0.003, 13.354], [1.951, 1.95, 14.776], [7.655, 1.919, 16.179], [0.026, 3.828, 11.969], [1.938, 3.836, 13.355], [1.951, 5.73, 14.778], [0.0, 5.761, 16.216], [3.876, 0.012, 11.909], [5.743, 0.03, 13.376], [5.731, 1.892, 14.777], [3.865, 1.919, 16.18], [3.815, 3.83, 11.909], [5.744, 3.812, 13.377], [5.732, 5.793, 14.778], [3.842, 5.761, 16.212], [0.0, 0.0, 17.542], [1.92, 0.0, 18.9], [1.92, 1.92, 20.258], [0.0, 1.92, 21.616], [0.0, 0.0, 22.974], [1.92, 0.0, 24.332], [1.92, 1.92, 25.69], [0.0, 1.92, 27.048], [0.0, 0.0, 28.406], [1.92, 0.0, 29.764], [1.92, 1.92, 31.122], [0.0, 1.92, 32.48], [0.0, 3.841, 17.542], [1.92, 3.841, 18.9], [1.92, 5.762, 20.258], [0.0, 5.762, 21.616], [0.0, 3.841, 22.974], [1.92, 3.841, 24.332], [1.92, 5.762, 25.69], [0.0, 5.762, 27.048], [0.0, 3.841, 28.406], [1.92, 3.841, 29.764], [1.92, 5.762, 31.122], [0.0, 5.762, 32.48], [3.841, 0.0, 17.542], [5.762, 0.0, 18.9], [5.762, 1.92, 20.258], [3.841, 1.92, 21.616], [3.841, 0.0, 22.974], [5.762, 0.0, 24.332], [5.762, 1.92, 25.69], [3.841, 1.92, 27.048], [3.841, 0.0, 28.406], [5.762, 0.0, 29.764], [5.762, 1.92, 31.122], [3.841, 1.92, 32.48], [3.841, 3.841, 17.542], [5.762, 3.841, 18.9], [5.762, 5.762, 20.258], [3.841, 5.762, 21.616], [3.841, 3.841, 22.974], [5.762, 3.841, 24.332], [5.762, 5.762, 25.69], [3.841, 5.762, 27.048], [3.841, 3.841, 28.406], [5.762, 3.841, 29.764], [5.762, 5.762, 31.122], [3.841, 5.762, 32.48]]}, "superlattice_after_relaxing": {"cell_A": [[7.682, 0.0, 0.0], [0.0, 7.682, 0.0], [0.0, 0.0, 33.159]], "symbols": ["Ge", "Ge", "Ge", "Ge", "Si", "Si", "Si", "Ge", "Ge", "Si", "Ge", "Ge", "Si", "Ge", "Ge", "Ge", "Ge", "Si", "Si", "Si", "Si", "Ge", "Si", "Si", "Ge", "Ge", "Ge", "Si", "Si", "Si", "Ge", "Si", "Ge", "Ge", "Ge", "Ge", "Ge", "Si", "Ge", "Ge", "Ge", "Si", "Si", "Si", "Ge", "Ge", "Ge", "Si", "Si", "Si", "Si", "Si", "Si", "Si", "Si", "Si", "Si", "Si", "Si", "Si", "Si", "Si", "Si", "Si", "Si", "Si", "Si", "Si", "Si", "Si", "Si", "Si", "Si", "Si", "Si", "Si", "Si", "Si", "Si", "Si", "Si", "Si", "Si", "Si", "Si", "Si", "Si", "Si", "Si", "Si", "Si", "Si", "Si", "Si", "Si", "Si"], "positions_A": [[7.65, 0.003, 0.711], [1.927, -0.003, 2.125], [1.947, 1.952, 3.536], [7.656, 1.919, 4.943], [0.025, 0.013, 6.36], [1.937, 0.031, 7.702], [1.95, 1.893, 9.108], [7.682, 1.921, 10.479], [0.019, 3.839, 0.712], [1.928, 3.843, 2.117], [1.947, 5.729, 3.548], [0.0, 5.761, 4.986], [7.651, 3.827, 6.359], [1.936, 3.81, 7.701], [1.951, 5.793, 9.109], [7.677, 5.762, 10.533], [3.871, 0.003, 0.691], [5.752, 0.023, 2.14], [5.736, 1.891, 3.537], [3.865, 1.919, 4.936], [3.818, 0.011, 6.303], [5.747, 0.026, 7.707], [5.732, 1.948, 9.108], [3.842, 1.921, 10.48], [3.821, 3.84, 0.691], [5.753, 3.819, 2.15], [5.735, 5.794, 3.549], [3.842, 5.761, 4.974], [3.873, 3.828, 6.302], [5.746, 3.813, 7.706], [5.731, 5.73, 9.108], [3.845, 5.762, 10.529], [7.644, 0.016, 11.964], [1.938, 0.006, 13.342], [1.956, 1.944, 14.773], [7.656, 1.919, 16.172], [0.028, 3.826, 11.964], [1.94, 3.833, 13.352], [1.956, 5.736, 14.762], [-0.0, 5.761, 16.19], [3.877, 0.013, 11.901], [5.74, 0.032, 13.374], [5.727, 1.898, 14.775], [3.866, 1.919, 16.186], [3.813, 3.829, 11.902], [5.742, 3.809, 13.366], [5.727, 5.787, 14.763], [3.842, 5.761, 16.201], [0.002, 0.004, 17.582], [1.928, 0.005, 18.919], [1.924, 1.922, 20.274], [0.0, 1.92, 21.625], [0.001, -0.001, 22.979], [1.92, 0.0, 24.335], [1.92, 1.92, 25.689], [0.0, 1.921, 27.044], [-0.001, -0.0, 28.397], [1.918, -0.002, 29.75], [1.916, 1.915, 31.105], [-0.001, 1.921, 32.461], [-0.01, 3.835, 17.582], [1.928, 3.835, 18.909], [1.924, 5.759, 20.265], [0.002, 5.761, 21.622], [0.0, 3.841, 22.979], [1.92, 3.841, 24.335], [1.92, 5.762, 25.689], [0.0, 5.762, 27.043], [0.002, 3.842, 28.397], [1.918, 3.844, 29.759], [1.915, 5.768, 31.115], [-0.007, 5.762, 32.468], [3.84, 0.002, 17.548], [5.754, -0.001, 18.918], [5.758, 1.918, 20.275], [3.841, 1.92, 21.63], [3.84, -0.001, 22.982], [5.762, -0.0, 24.334], [5.761, 1.921, 25.689], [3.84, 1.921, 27.045], [3.842, -0.0, 28.4], [5.763, 0.0, 29.755], [5.766, 1.927, 31.103], [3.842, 1.921, 32.445], [3.852, 3.837, 17.548], [5.754, 3.841, 18.928], [5.759, 5.763, 20.275], [3.839, 5.761, 21.627], [3.841, 3.842, 22.982], [5.762, 3.842, 24.334], [5.761, 5.761, 25.69], [3.841, 5.762, 27.045], [3.838, 3.842, 28.4], [5.763, 3.842, 29.746], [5.766, 5.756, 31.104], [3.847, 5.762, 32.452]]}, "run_times": ["r²SCAN+rVV10 relaxation of a strained layer in VASP, 2 runs (4 to 32 atoms): 43 to 1,401 s each on 16 vCPUs (AMD EPYC).", "r²SCAN and HSE06 levels of a strained layer in VASP, 2 runs (4 to 32 atoms): 32 to 1,440 s each on 16 vCPUs (AMD EPYC, Intel Xeon).", "r²SCAN levels of a strained layer, without and with spin–orbit coupling, in VASP, 2 runs (4 to 32 atoms): 29 to 614 s each on 16 vCPUs (AMD EPYC, Intel Xeon).", "r²SCAN relaxation of the superlattice in VASP (96 atoms): 375 s on 60 vCPUs (Intel Xeon)."]}